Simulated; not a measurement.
{"formula": "PbZrO3", "space_group": "I4/mcm", "property": "band gap", "method": {"name": "HSE06, without phonons or spin–orbit coupling, but for the values that name the coupling", "program": "dft", "known_error": "In our tests on 56 compounds of Tl, Pb or Bi, HSE06 without spin–orbit coupling missed the measured gap by 0.5 eV on average, and was usually too wide."}, "notes": ["The change that spin–orbit coupling makes to the gap is from HSE06 made self-consistent with it.", "In our tests on 16 gaps under 4 eV, HSE06 with the coupling was 0.2 eV narrower than measured on average, and it can be 1 eV narrower in an ionic crystal.", "Coordinates of k are in the reciprocal axes of the conventional cell."], "caution": "The crystal's structure or ground state is in some doubt; see the notes after the results.", "structure": {"cell": {"a": 5.807, "c": 8.388}, "sites": [["Pb", "4b", 0, 0.5, 0.25], ["Zr", "4c", 0, 0, 0], ["O", "4a", 0, 0, 0.25], ["O", "8h", 0.1956, 0.6956, 0]], "relaxed_in": "r²SCAN", "starting_structure": "a calculated one from the Open Quantum Materials Database"}, "values": {"band_gap_eV": 3.12, "gap_type": "indirect", "valence_top_at": "zone-boundary point k = (0, 0, 1)", "conduction_bottom_at": "zone-boundary point k = (0.5, 0.5, 0)", "least_direct_gap_eV": 3.32, "least_direct_gap_at": "zone-boundary point k = (0.5, 0.5, 0)", "band_gap_with_spin_orbit_eV": 2.79, "least_direct_gap_with_spin_orbit_eV": 2.98}, "ground_state": {"method": "r²SCAN", "program": "dft", "energy_above_hull_meV_per_atom": 56, "band_gap_eV": 2.56, "band_gap_with_spin_orbit_eV": 2.22, "magnetic_order": "none"}, "notes_on_the_results": {"notes": ["The remaining notes are on the crystal's structure and ground state.", "Another structure of this formula, a measured one (COD 2003071) in space group Pbam, lies 22 meV per atom below the crystal."]}, "run_times": {"this_property": ["HSE06 single point with band energies, 2 runs (10 atoms): 9 s (3×3×3 k-mesh, bands at 2 k-points) and 12 s (75 k-points, bands at 3 k-points) on 16 vCPUs (AMD EPYC).", "HSE06+SOC single point with band energies (10 atoms, 3×3×3 k-mesh, bands at 2 k-points): 42 s on 16 vCPUs (AMD EPYC).", "Together these used 17 vCPU-minutes."]}}